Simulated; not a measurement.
{"step": "Zr(CH3O)(MeCp)2(CH3)* → Zr(CH3O)(MeCp)(CH3)* + (MeCp)*", "abbreviations": {"MeCp": "methylcyclopentadienyl, C6H7"}, "face": "D0₂₃-ZrAl₃(110)", "about": "Part of a network of reactions for the thermal atomic layer deposition of ZrAl3 on itself. The slab was cut from the crystal at rev-vdW-DF2's lattice (a = 4.007, c = 17.296 Å), and is 8.6 Å thick, with its lowest 57% of atoms held and Al outermost. In rev-vdW-DF2 it had the lowest surface energy of 26 endings of 5 low-index faces that aren't polar, each in its smallest cell, at chemical potentials midway between those of the film's equilibria with its two neighbouring solids. In rev-vdW-DF2's tests of this slab with Cl, CO and an adatom, a finer k-mesh than the energies' moved an energy of adsorption by up to 0.03 eV (1.9%), a wider cell (where the site was the same) by 0.01 eV (0.7%), and more held layers by 0.05 eV (3.6%), where the percentages are of those energies' mean size. The film is taken to be this form of the crystal, though it may grow in another, or be amorphous.", "method": "Plane-wave PAW DFT in our DFT code. rev-vdW-DF2 made the structures and vibrations, from starts that learned potentials proposed, and r²SCAN+rVV10, optB88-vdW and RPBE are single points on those structures. optB88-vdW is close kin to rev-vdW-DF2, so their agreement shows little, and RPBE has no dispersion, so it binds large fragments too weakly. A star marks what is adsorbed. Each fragment is alone in its cell on a clean face, where a film that grows is crowded and rough. Energies are electronic, with no zero-point energy unless they say so. The slab is Al110Zr30, with its lowest 80 atoms held, in a cell of 2.45 nm² by 27.5 Å, with a dipole correction. Its k-mesh is 2×2 shifted for structures and 2×2 shifted for energies, which are extrapolated from a Gaussian smearing of 0.2 eV. Each energy had a search for lower electronic states. rev-vdW-DF2's also tested for a magnet, and the other methods have spin only where it found one. Wavenumbers are with the slab held still, so by the reduced mass the stretch of a bond to one of its atoms is too low, by up to about half where that atom is much the lighter. Reactants and products are each at their lowest found, and apart, from runs that aren't among those timed here. For a metal complex that any cycle doses, a whole silane, H2, O2, O3 and N2O, that is only among the forms in which it lands from the gas. Free molecules and solids were relaxed in rev-vdW-DF2 too, in cells and meshes of their own, and each method has one cutoff for them and the slab. Atoms count as bonded within 1.22 times the sum of their covalent radii plus 0.1 Å, and hollows of different stacking aren't told apart.", "search": "The learned potential PET-MAD began 32 scans, and refined the lowest, which it also tried at 24 other places. Another learned potential climbed from 32 copies of the lowest tops. DFT tried 1 of the lowest paths, and a lower one may exist. Moves between sites and conformers are taken to be faster than the step. One calculator jumped between all these structures, which is the likely cause of any warning on its trajectory's energy.", "known_errors": ["Against 15 barriers of small molecules on Ru, Rh, Ir and NiAl, derived from measurements (three are those of functionals that match molecular beams, one of them RPBE), the mean absolute error was 0.41 eV (46% of the mean size) in rev-vdW-DF2, 0.50 (55%) in r²SCAN+rVV10, 0.35 (39%) in optB88-vdW and 0.16 (18%) in RPBE. On average rev-vdW-DF2 put the 7 from the gas 0.56 eV (77%) too low, the 5 splittings on the surface 0.29 eV (31%) too low and the 3 recombinations 0.28 eV (22%) too high. In rev-vdW-DF2, 29 differences between them of over 0.2 eV (0.87 on average) were 58% off, and 86% had the right sign. So rev-vdW-DF2 missed our pass mark (0.2 eV and 25%, with differences under 50% off and 85% right in sign). RPBE met it. Trends between faces are barely tested. No measured case had a halogen, a precursor or a large ligand, or was on Mo or a silicide.", "In all 26 whole reactions that were checked against tabulated enthalpies (of metal halides, carbonyls and RuO₄), all four methods put the way from the gaseous precursor to the film too far uphill, by a mean 1.6 to 1.9 eV a molecule (47% to 57% of the mean size). Their spread doesn't show this error, and how it's shared among the steps is unknown.", "A random 162 steps were searched again on PET-MAD alone, about three times as hard and from another seed. In rev-vdW-DF2 its top was over 0.1 eV lower (about 14% of a typical barrier) in 24, and that much higher in 11. Only 10 of the lower ones were converged saddles that lead to the products, and those were at most 0.5 eV lower.", "As a test of the program alone, VASP made r²SCAN+rVV10 single points on the same structures for 1099 steps of smaller fragments without spin. Its barriers differed from our DFT code's by a mean 0.004 eV (0.6% of their mean size), and by at most 0.03."], "outcome": "The top is a saddle that was converged on DFT's forces, with a negative curvature along its mode. DFT relaxations from its two sides gave the structures before and after it. Those could stop at 0.05 eV/Å, so either may be a shelf and no true minimum. The saddle's mode hardly changes the reacting Zr–C distance, so it's mainly another motion, such as a turn, a slide or an approach to the slab.", "top_above_the_reactants_eV": {"rev-vdW-DF2": 0.85, "r²SCAN+rVV10": 0.91, "optB88-vdW": 0.88, "RPBE": 1.15, "range": "0.30 eV, 32% of their mean size (0.06 eV without RPBE)"}, "top_above_the_free_molecule_eV": {"rev-vdW-DF2": -0.45, "r²SCAN+rVV10": -0.51, "optB88-vdW": -0.59, "RPBE": 1.37, "range": "1.96 eV, 268% of their mean size (0.14 eV without RPBE)", "signs": "differ, but only by RPBE's"}, "reaction_energy_eV": {"rev-vdW-DF2": -0.72, "r²SCAN+rVV10": -0.76, "optB88-vdW": -0.57, "RPBE": -0.54, "range": "0.22 eV, 34% of their mean size (0.19 eV without RPBE)", "signs": "agree"}, "rates": {"about": "By transition-state theory, at kT/h over the highest in free energy of the top and the two sides, with no tunnelling, diffusion or count of equivalent paths. Where two fragments meet, a constant is per site, and is to be multiplied by both coverages. The adsorbate's atoms vibrate harmonically on a rigid slab, with imaginary modes and those under 50 cm⁻¹ raised to that, which understates the entropy of what is loosely bound.", "°C": [200, 300, 400], "forward": {"rev-vdW-DF2_zero_point_change_to_the_top_eV": -0.05, "rev-vdW-DF2_prefactor_over_the_top_at_300_°C_per_s": "1.0e+13", "log10_rate_constant_per_s": {"rev-vdW-DF2": [4.4, 6.0, 7.1], "r²SCAN+rVV10": [3.8, 5.5, 6.6], "optB88-vdW": [4.2, 5.8, 6.9], "RPBE": [1.2, 3.3, 4.8], "range": [3.2, 2.7, 2.3], "range_without_RPBE": [0.6, 0.5, 0.5]}}, "backward": {"rev-vdW-DF2_zero_point_change_to_the_top_eV": 0.02, "rev-vdW-DF2_prefactor_over_the_top_at_300_°C_per_s": "1.7e+12", "log10_rate_constant_per_s": {"rev-vdW-DF2": [-4.7, -1.8, 0.3], "r²SCAN+rVV10": [-5.8, -2.7, -0.5], "optB88-vdW": [-3.5, -0.7, 1.2], "RPBE": [-6.1, -2.9, -0.7], "range": [2.6, 2.2, 1.9], "range_without_RPBE": [2.3, 2.0, 1.7]}}, "from_the_gas": {"about": "Of an ideal gas that is trapped at every collision, and then either leaves or takes this step, on 15 sites a nm².", "collisions_per_site_and_s_at_10_Pa": [4700.0, 4300.0, 3900.0], "log10_chance_per_collision": {"rev-vdW-DF2": [-2.5, -3.2, -3.7], "r²SCAN+rVV10": [-1.9, -2.7, -3.3], "optB88-vdW": [-1.1, -2.0, -2.6], "RPBE": [-21.9, -19.2, -17.3], "range": [20.8, 17.2, 14.7], "range_without_RPBE": [1.4, 1.2, 1.1]}}}, "in_rev-vdW-DF2": {"apart": {"Zr(CH3O)(MeCp)2(CH3)*": "O to 1 Al", "Zr(CH3O)(MeCp)(CH3)*": "Zr to 5 Al; C to 1 Al; O to 1 Al", "(MeCp)*": "C to 1 Al (×2)"}, "along_the_path": {"before": {"eV_against_the_top_on_the_structures_mesh": -0.58, "parting_Zr1–C13_Å": 2.48, "bonded": "Zr to 1 Al; C to 1 Al; O to 1 Al"}, "top": {"eV_against_the_top_on_the_structures_mesh": 0.0, "parting_Zr1–C13_Å": 2.41, "bonded": "Zr to 2 Al; C to 1 Al; O to 1 Al"}, "after": {"eV_against_the_top_on_the_structures_mesh": -0.67, "parting_Zr1–C13_Å": 5.11, "bonded": "Zr to 5 Al; C to 1 Al (×2); O to 1 Al"}}, "at_the_top": {"bonds_to_the_slab_Å": {"Zr1–Al(s)": [3.02, 3.34], "C2–Al(s)": [2.09], "O36–Al(s)": [1.89]}, "own_bonds_Å": {"Zr1–C2": 2.63, "Zr1–H3": 2.27, "C6–C10": 1.5, "C10–C11": 1.39, "Zr1–C13": 2.41, "C11–C13": 1.45, "Zr1–C15": 2.71, "C13–C15": 1.43, "C10–C17": 1.43, "C15–C17": 1.4, "Zr1–C23": 2.63, "C19–C23": 1.5, "Zr1–C24": 2.58, "C23–C24": 1.42, "Zr1–C26": 2.53, "C24–C26": 1.42, "Zr1–C28": 2.5, "C26–C28": 1.42, "Zr1–C30": 2.55, "C23–C30": 1.42, "C28–C30": 1.42, "Zr1–O36": 2.17, "C32–O36": 1.44}, "bader_charge_e": -0.73, "bader_charges_e": {"Zr1": 1.91, "C2": -0.76, "C6": 0.04, "C10": -0.02, "C11": -0.09, "C13": -0.27, "C15": -0.17, "C17": -0.08, "C19": 0.03, "C23": -0.09, "C24": -0.18, "C26": -0.16, "C28": -0.16, "C30": -0.14, "C32": 0.46, "O36": -1.35}, "work_function_eV": {"clean": 4.21, "with_it": 3.71}, "largest_move_of_a_slab_atom_Å": 0.23, "wavenumbers_cm-1": "85i 31 35 46 49 64 73 80 91 108 127 135 139 158 185 190 196 210 229 237 258 264 289 299 311 326 331 336 342 412 420 582 590 593 599 609 622 625 629 691 719 777 787 799 820 835 837 841 874 920 928 963 964 974 1007 1008 1017 1028 1034 1045 1052 1064 1123 1145 1214 1224 1225 1234 1235 1330 1334 1343 1351 1362 1366 1384 1392 1397 1414 1416 1425 1429 1432 1443 1444 1446 1484 1513 2795 2907 2920 2923 2956 2965 2972 2975 3010 3013 3014 3018 3056 3096 3099 3103 3111 3120 3129 3154", "structure_Å": "Zr1 0.00 0.00 2.36; C2 -1.04 -2.42 2.25; H3 -0.64 -2.00 3.21; H4 -0.55 -3.40 2.20; H5 -2.11 -2.57 2.42; C6 1.16 -4.09 4.70; H7 0.49 -4.60 3.98; H8 0.64 -4.05 5.66; H9 2.05 -4.74 4.82; C10 1.54 -2.73 4.23; C11 1.18 -1.51 4.80; H12 0.60 -1.39 5.71; C13 1.72 -0.43 4.00; H14 1.94 0.56 4.40; C15 2.43 -1.04 2.92; H16 3.06 -0.54 2.19; C17 2.30 -2.43 3.06; H18 2.74 -3.18 2.39; C19 -0.59 3.55 3.29; H20 0.14 3.79 4.07; H21 -0.12 3.74 2.31; H22 -1.43 4.26 3.38; C23 -1.10 2.15 3.41; C24 -2.06 1.54 2.55; H25 -2.50 2.00 1.67; C26 -2.40 0.27 3.09; H27 -3.16 -0.41 2.70; C28 -1.63 0.07 4.26; H29 -1.67 -0.80 4.91; C30 -0.82 1.22 4.45; H31 -0.13 1.39 5.27; C32 2.32 2.34 2.50; H33 3.29 1.80 2.49; H34 1.99 2.47 3.54; H35 2.47 3.33 2.04; O36 1.33 1.60 1.76; Al(s) -0.87 -1.95 0.22; Al(s) 1.35 1.77 -0.13"}}, "notes": ["Zr(CH3O)(MeCp)2(CH3)* is taken as it lands from the gas, with no full bond from its Zr to the slab. A form with one may be much lower, and may be the one in which it lands on another face.", "Whatever has over nine atoms other than H is in a wider cell than the rest. Each energy is taken against its own cell's clean slab.", "In RPBE the reactant lies above the free molecule at this structure, so that method's rates here mean little."], "run_times": ["a search for a fragment's poses with the learned potential PET-MAD (176 atoms): 2,183 s on 16 vCPUs (Intel Xeon).", "a search for a step's saddles with the learned potential PET-MAD (176 atoms): 4,078 s on 16 vCPUs (AMD EPYC).", "rev-vdW-DF2 search for a saddle and its ends in our DFT code, with the learned potential PET-MAD choosing the steps, 2 runs (176 atoms): 3,109 to 4,107 s each on 16 vCPUs (Intel Xeon).", "rev-vdW-DF2 relaxation of a slab in our DFT code (140 atoms): 65 s on 16 vCPUs (AMD EPYC).", "rev-vdW-DF2 single point on a slab in our DFT code, with a search for lower electronic states, 3 runs (140 to 176 atoms): 54 to 376 s each on 16 vCPUs (AMD EPYC).", "r²SCAN+rVV10 single point on a slab in our DFT code, with a search for lower electronic states, 2 runs (140 to 176 atoms): 298 to 318 s each on 16 vCPUs (Intel Xeon).", "optB88-vdW single point on a slab in our DFT code, with a search for lower electronic states, 2 runs (140 to 176 atoms): 87 to 165 s each on 16 vCPUs (Intel Xeon).", "RPBE single point on a slab in our DFT code, with a search for lower electronic states, 2 runs (140 to 176 atoms): 33 to 73 s each on 16 vCPUs (AMD EPYC, Intel Xeon).", "searches for saddles and their ends with a learned potential, and not DFT (176 atoms): 21 s on one shared H100.", "rev-vdW-DF2 force constants of an adsorbate by finite differences in our DFT code, 6 runs (176 atoms): 1,151 to 2,927 s each on 16 vCPUs (AMD EPYC, Intel Xeon)."]}